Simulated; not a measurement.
{"reaction": "NiCp(allyl) → Ni(allyl) + Cp", "what": "Loss of Cp from (allyl)(cyclopentadienyl)nickel as a radical, in the gas", "ligands": {"Cp": "cyclopentadienyl", "allyl": "allyl"}, "about": "Each species is calculated as one uncharged molecule in vacuum, in its lowest form found, whatever its form in a real solid, liquid or vapour. Molecules are chosen to fill series, and some have never been made.", "series": ["Loss of Cp from MCp(allyl) as a radical, in the gas", "Loss of X from Ni(allyl)X as a radical, in the gas"], "method": {"program": "The DFT code, in Gaussian basis sets, with all electrons and scalar relativity (X2C).", "structures": "Shapes, conformers and spins were searched with the learned potential OrbMol-v2. The lowest few of each spin were then relaxed in PBE0-D3(BJ), which also gave the harmonic vibrations. That used x2c-TZVPPall on C and H, and the energies' basis on other atoms.", "energies": "Single points on those structures, each with a search for lower electronic states, in x2c-TZVPPall (quadruple zeta from K on) with added diffuse functions, and with no counterpoise correction. Open shells are unrestricted, and so is a singlet where that lowers it. Each species has the spin that is lowest in ωB97M-V, which is the main method. ωB97M(2) is a double hybrid. Its second-order term can fail badly for a partly filled d shell, above all in the first row.", "CCSD(T)": "On restricted Hartree–Fock orbitals, in x2c-TZVPPall, plus MP2's change on going to x2c-QZVPPall with added diffuse functions. Hf to Hg instead have cc-pwCVTZ-PP and cc-pwCVQZ-PP, with core potentials. The valence is correlated, with any shells just under it, and the rest is frozen. It isn't extrapolated to a complete basis.", "thermal_terms": "An ideal gas at 1 bar, of rigid rotors with PBE0-D3(BJ)'s unscaled harmonic vibrations. The entropy of modes under about 100 cm⁻¹ is damped by Grimme's formula. Only one conformer counts, so entropies and free energies of floppy molecules are rough. All the methods share these terms, and the spin–orbit shift.", "charges_and_bond_orders": "Intrinsic charges and spin populations come from the DFT code's own form of intrinsic atomic orbitals, and bond orders are Wiberg–Mayer indices in similar orbitals.", "spin_orbit_coupling": "Only degenerate radicals' first-order lowering is counted, from their PBE0 orbitals, or for a free atom from the DFT code's built-in PBE atom."}, "check_against_measurements": "This reaction counts as unchecked, as the check had too few cases like it. On 30 measured transition metals' bond enthalpies (nearly all to F, Cl or methyl, and none of them to Zr or Hf), ωB97M-V is off by a mean of 18 kJ/mol (4.8%), and passes the marks that were set beforehand.", "check_of_the_search": "Of 139 random reactions that were searched again, with 2.5 times the effort and other random starts, 0 of 263 species and 2 of 32 saddles came out over 4 kJ/mol lower. The largest fall in a barrier was 41 kJ/mol (13%). The reaction enthalpies moved by a mean of 0.1 kJ/mol (0.04%). That leaves out 1 whose repeat hadn't ended.", "doubts": ["Some of these results are doubtful; see the notes after them."], "products_less_reactants": {"enthalpy_at_298_K_kJ_per_mol": {"ωB97M-V": 368.1, "PBE0-D3(BJ)": 366.5, "r²SCAN-D4": 408.0, "ωB97M(2)": 485.5, "CCSD(T)": 445.2}, "agreement": "The 5 values agree on its sign. They span 119 kJ/mol, or 32% of ωB97M-V's.", "its_parts_kJ_per_mol": {"ωB97M-V electronic energy": 385.3, "spin–orbit shift": 0.0, "PBE0-D3(BJ) zero-point energy": -21.8, "heating to 298 K": 4.7}, "PBE0-D3(BJ)_entropy_at_298_K_J_per_mol_K": 206, "ωB97M-V_Gibbs_energy_at_1_bar_kJ_per_mol": {"298 K": 307, "500 K": 265, "700 K": 223}, "D3(BJ)_dispersion's_part_of_PBE0's_value_kJ_per_mol": 13.6}, "the_broken_bond_in_PBE0-D3(BJ)": {"ligand": "Cp", "binds": "by 5 of its 5 possible donor atoms", "distances_Å": {"Ni–C": [2.065, 2.066, 2.091, 2.16, 2.161]}, "sum_of_those_bonds'_orders": 0.86, "ligand's_intrinsic_charge_e": -0.56, "ligand's_Bader_charge_e": -0.36, "electronic_energy_to_part_the_unrelaxed_fragments_kJ_per_mol": 408, "their_relaxation_afterwards_kJ_per_mol": {"the rest": -12, "the ligand": -11}}, "ceilings_on_the_rate": {"method": "A rough ceiling, as no path was searched: the equilibrium constant, times the rate at which the two products would rejoin if every collision of hard spheres 5 Å across did so, and at most kT/h. A barrier to rejoining, a change of spin or the need to line up makes the real rate lower, perhaps by powers of ten. It's the forward rate alone, in the high-pressure limit, so a small molecule at a reactor's pressure can be far slower, and a surface far faster. The rates aren't checked against measurements, and an error of 10 kJ/mol changes one 8-fold at 300 °C. The methods share their entropies, whose error can be tenfold too, and isn't in the spread.", "200 °C": {"log10_of_the_rate_per_s": {"PBE0-D3(BJ)": -19.9, "r²SCAN-D4": -24.4, "ωB97M(2)": -33.0, "CCSD(T)": -28.6}, "spread_across_methods_in_powers_of_ten": 13.1, "in_ωB97M-V": {"set_by": "the products' parting", "ΔH_kJ_per_mol": 368, "log10_of_the_prefactor_of_exp(−ΔH/RT)_per_s": 20.6}}, "300 °C": {"log10_of_the_rate_per_s": {"PBE0-D3(BJ)": -12.8, "r²SCAN-D4": -16.6, "ωB97M(2)": -23.7}, "spread_across_methods_in_powers_of_ten": 10.8, "in_ωB97M-V": {"set_by": "the products' parting", "ΔH_kJ_per_mol": 368, "log10_of_the_prefactor_of_exp(−ΔH/RT)_per_s": 20.5}}, "400 °C": {"log10_of_the_rate_per_s": {"PBE0-D3(BJ)": -7.9, "r²SCAN-D4": -11.1, "ωB97M(2)": -17.1, "CCSD(T)": -14.0}, "spread_across_methods_in_powers_of_ten": 9.2, "in_ωB97M-V": {"set_by": "the products' parting", "ΔH_kJ_per_mol": 367, "log10_of_the_prefactor_of_exp(−ΔH/RT)_per_s": 20.4}}}, "species": [{"species": "NiCp(allyl)", "name": "(allyl)(cyclopentadienyl)nickel", "formula": "C8H10Ni", "spin": "singlet", "spins_tried": ["singlet", "triplet"], "starts_relaxed": {"by the learned potential": 66, "by DFT, until clearly higher": 2}, "in_PBE0-D3(BJ)": {"bonds_to_the_centre": [{"ligand": "Cp", "count": 1, "binds": "by 5 of its 5 possible donor atoms", "distances_Å": {"Ni–C": [2.065, 2.066, 2.091, 2.16, 2.161]}, "sum_of_those_bonds'_orders": 0.86, "ligand's_intrinsic_charge_e": -0.56}, {"ligand": "allyl", "count": 1, "binds": "by 3 of its 3 possible donor atoms", "distances_Å": {"Ni–C": [1.918, 1.973, 1.974]}, "sum_of_those_bonds'_orders": 1.35, "ligand's_intrinsic_charge_e": -0.32}], "angles_degrees": {"Cp–Ni–allyl": [175]}, "centre's_charge_e": {"intrinsic": 0.88, "Bader": 0.58}, "dipole_moment_D": 0.6, "highest_filled_level_eV": -5.54, "orbital_gap_eV": 4.66, "zero_point_energy_kJ_per_mol": 407.2, "entropy_at_298_K_J_per_mol_K": 379, "strongest_harmonic_infrared_bands_[cm⁻¹,km/mol]": [[588, 13], [802, 83], [1043, 30], [3131, 16], [3224, 15]], "atoms_Å": "Ni 0.000 0.000 0.000; C -1.042 -1.683 0.865; C -1.543 -1.306 -0.424; C -0.514 -1.484 -1.381; C 0.652 -1.844 -0.662; C 0.306 -2.014 0.718; H -1.604 -1.668 1.785; H -2.555 -0.995 -0.635; H -0.589 -1.317 -2.443; H 1.628 -2.019 -1.088; H 0.986 -2.304 1.505; C -0.774 1.805 0.197; C 0.501 1.678 0.784; C 1.534 1.240 -0.070; H -1.641 1.947 0.831; H -0.868 2.190 -0.814; H 0.624 1.670 1.862; H 1.574 1.592 -1.096; H 2.485 0.939 0.355"}}, {"species": "Ni(allyl)", "name": "(allyl)nickel", "formula": "C3H5Ni", "spin": "doublet", "⟨S²⟩_in_ωB97M-V": 0.759, "spins_tried": ["doublet", "quartet"], "starts_relaxed": {"by the learned potential": 30, "by DFT, until clearly higher": 2}, "in_PBE0-D3(BJ)": {"bonds_to_the_centre": [{"ligand": "allyl", "count": 1, "binds": "by 3 of its 3 possible donor atoms", "distances_Å": {"Ni–C": [1.909, 2.025, 2.025]}, "sum_of_those_bonds'_orders": 1.26, "ligand's_intrinsic_charge_e": -0.68}], "centre's_charge_e": {"intrinsic": 0.68, "Bader": 0.47}, "centre's_intrinsic_spin_population": 0.77, "dipole_moment_D": 2.14, "highest_filled_level_eV": -4.9, "orbital_gap_eV": 2.86, "zero_point_energy_kJ_per_mol": 180.0, "entropy_at_298_K_J_per_mol_K": 299, "strongest_harmonic_infrared_bands_[cm⁻¹,km/mol]": [[600, 44], [781, 126], [853, 72], [1212, 75], [1499, 106]], "atoms_Å": "Ni 0.000 0.000 0.000; C 0.138 -0.963 1.776; C -1.182 -0.674 1.339; C -1.698 -1.099 0.087; H 0.590 -1.921 1.527; H 0.478 -0.524 2.705; H -1.745 0.078 1.890; H -2.684 -0.758 -0.204; H -1.412 -2.069 -0.314"}}, {"species": "Cp", "name": "cyclopentadienyl radical", "formula": "C5H5", "smiles": "[CH]1C=CC=C1", "spin": "doublet", "⟨S²⟩_in_ωB97M-V": 0.767}], "notes_on_the_results": {"doubts": ["ωB97M-V's reaction energy is 77 kJ/mol below CCSD(T)'s 462 (both electronic), so the main value is unsure.", "The reaction energy by ωB97M(2) lies 78 kJ/mol outside the range of ωB97M-V, PBE0-D3(BJ) and r²SCAN-D4. Either side may be wrong, as where one determinant describes a species badly.", "CCSD(T) is unsure for NiCp(allyl), whose T1 diagnostic is 0.048.", "CCSD(T) is unsure for Ni(allyl), whose T1 diagnostic is 0.048."]}, "run_times": ["search over shapes, conformers and spins, with the learned potential OrbMol-v2, 3 runs (9 to 19 atoms): 19 to 209 s each on 4 vCPUs (AMD EPYC).", "PBE0-D3(BJ) relaxations and vibrations, in the DFT code (19 atoms): 438 s on 8 vCPUs (AMD EPYC).", "single points in four functionals, with PBE0's charges and bond orders, in the DFT code (19 atoms): 685 s on 8 vCPUs (AMD EPYC).", "PBE0-D3(BJ) relaxations and vibrations, in the DFT code, 2 runs (9 to 10 atoms): 28 to 268 s each on 4 vCPUs (AMD EPYC).", "single points in four functionals, with PBE0's charges and bond orders, in the DFT code, 2 runs (9 to 10 atoms): 54 to 349 s each on 4 vCPUs (AMD EPYC).", "CCSD(T) in a triple-zeta basis, and MP2 in a quadruple-zeta one, in the DFT code (19 atoms): 1,353 s on 16 vCPUs (AMD EPYC).", "CCSD(T) in a triple-zeta basis, and MP2 in a quadruple-zeta one, in the DFT code, 2 runs (9 to 10 atoms): 66 to 374 s each on 8 vCPUs (AMD EPYC).", "PBE0-D3(BJ) single points of the two unrelaxed fragments, in the DFT code (9 atoms): 17 s on 4 vCPUs (AMD EPYC)."]}